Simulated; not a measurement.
{"formula": "Ca2MnSbO6", "space_group": "P2_1/m", "property": "phonon spectrum", "method": {"name": "harmonic phonons by finite displacements in r²SCAN+U", "program": "The DFT code for the forces and phonopy 4.13 for the interpolation, with our own scripts for the force constants and sums", "known_error": "In our tests of r²SCAN on magnetic insulators, mostly with a U, the highest optical frequency at Γ, without any longitudinal shift, was typically 1% from the measured one and at worst 35% (17 crystals), and the entropy, which lacks the spins' part, up to 22% too low (4)."}, "notes": ["The force constants are from frozen waves at 8 distinct wavevectors, on a superlattice that is at least 11 Å across.", "The LO–TO splitting is from Born charges and ε∞ found by perturbation theory with PBEsol+U, on the crystal as relaxed in PBEsol+U, with a U of 3.9 eV on Mn, so the longitudinal modes and the highest frequency are less sure than the rest.", "The sums over the modes are given whether or not the crystal survives to each temperature, and leave out anharmonicity, thermal expansion and the spins' part.", "An instability between the calculated wavevectors could be missed, as could a weak one to a uniform strain.", "The Debye temperature is that of a Debye spectrum with the same mean frequency, and can lie far from the usual one, which rests on the sound waves.", "The dispersion's lines are in the reciprocal axes of the conventional cell, and run from Γ up to the wave that doubles the primitive cell. A point with * is interpolated, which is least sure for the lowest branches, and can make a real mode imaginary. At ζ = 0 the longitudinal modes have their shift for that direction.", "Wavevectors q are in the reciprocal axes of the conventional cell.", "The values leave out spin–orbit coupling.", "The remaining notes are on the crystal's structure and ground state.", "A real form can lie above another if it is made at high pressure or temperature. DFT can also misrank two forms, as r²SCAN puts rutile above anatase, and hcp Co above bcc.", "In our tests on oxides, the gap in r²SCAN with a U missed measured ones by 0.5 eV on average, and was about as often too wide as too narrow.", "r²SCAN+U can choose the wrong magnetic order, or give one to a crystal that really has none."], "structure": {"cell": {"a": 5.525, "b": 7.615, "c": 5.613, "beta": 93.96}, "sites": [["Ca", "2e", 0.0205, 0.25, 0.56], ["Ca", "2e", 0.5081, 0.25, 0.0388], ["Mn", "2a", 0, 0, 0], ["Sb", "2d", 0.5, 0, 0.5], ["O", "2e", 0.6018, 0.25, 0.4625], ["O", "2e", 0.9194, 0.25, 0.9653], ["O", "4f", 0.1977, 0.0473, 0.2966], ["O", "4f", 0.32, 0.0497, 0.7787]], "relaxed_in": "r²SCAN+U (U = 1.7 eV on Mn)", "starting_structure": "a calculated one from the Materials Project"}, "values": {"has_imaginary_modes": false, "highest_frequency_cm-1": 761, "optical_frequencies_at_gamma_cm-1": [106, 111, 134, 141, 145, 165, 166, 180, 186, 188, 189, 211, 211, 227, 229, 232, 240, 240, 244, 249, 262, 269, 280, 294, 294, 302, 304, 323, 324, 332, 342, 344, 350, 358, 367, 374, 400, 410, 426, 430, 434, 454, 458, 470, 482, 488, 502, 541, 552, 614, 625, 633, 652, 656, 687, 708, 759], "frequencies_at_zone_boundary_cm-1": {"q = (0, 0, 1/2)": [78, 96, 105, 124, 127, 135, 140, 151, 151, 154, 160, 178, 186, 187, 201, 203, 204, 218, 228, 233, 234, 241, 249, 254, 273, 285, 289, 299, 320, 322, 329, 334, 340, 348, 356, 362, 370, 378, 380, 394, 394, 433, 437, 455, 462, 462, 487, 489, 498, 499, 553, 573, 586, 621, 636, 672, 689, 721, 724, 761], "q = (0, 1/2, 0)": [80, 80, 94, 94, 110, 110, 154, 154, 156, 156, 177, 177, 194, 194, 211, 211, 227, 227, 228, 228, 254, 254, 260, 260, 278, 278, 286, 286, 293, 293, 334, 334, 340, 340, 345, 345, 383, 383, 394, 394, 421, 421, 446, 446, 451, 451, 469, 469, 529, 529, 551, 551, 620, 620, 647, 647, 679, 679, 758, 758], "q = (1/2, 0, 1/2)": [80, 98, 113, 121, 132, 146, 152, 157, 157, 159, 161, 163, 180, 192, 192, 200, 200, 209, 213, 214, 219, 243, 252, 260, 265, 268, 275, 307, 309, 329, 342, 348, 348, 350, 358, 364, 382, 389, 391, 395, 400, 412, 437, 441, 461, 476, 479, 490, 492, 517, 570, 606, 619, 633, 652, 659, 669, 688, 707, 754], "q = (0, 1/2, 1/2)": [85, 85, 108, 108, 128, 128, 129, 129, 157, 157, 172, 172, 198, 198, 202, 202, 228, 228, 232, 232, 250, 250, 253, 253, 282, 282, 285, 285, 308, 308, 330, 330, 347, 347, 363, 363, 374, 374, 386, 386, 401, 401, 447, 447, 453, 453, 484, 484, 510, 510, 562, 562, 619, 619, 632, 632, 696, 696, 758, 758], "q = (1/2, 0, 0)": [90, 93, 96, 124, 126, 132, 143, 153, 157, 159, 168, 174, 191, 192, 199, 200, 211, 218, 229, 230, 246, 247, 255, 273, 274, 282, 283, 285, 300, 317, 327, 328, 352, 357, 357, 362, 366, 369, 385, 402, 405, 412, 417, 431, 476, 479, 486, 496, 500, 527, 558, 585, 591, 603, 614, 680, 691, 714, 724, 761], "q = (1/2, 1/2, 0)": [96, 96, 116, 116, 124, 124, 139, 139, 161, 161, 168, 168, 199, 199, 207, 207, 221, 221, 232, 232, 241, 241, 266, 266, 273, 273, 277, 277, 314, 314, 324, 324, 358, 358, 361, 361, 371, 371, 389, 389, 411, 411, 420, 420, 470, 470, 486, 486, 522, 522, 572, 572, 606, 606, 626, 626, 702, 702, 754, 754], "q = (1/2, 1/2, 1/2)": [105, 105, 114, 114, 139, 139, 146, 146, 154, 154, 171, 171, 180, 180, 193, 193, 199, 199, 214, 214, 243, 243, 259, 259, 270, 270, 306, 306, 321, 321, 341, 341, 350, 350, 366, 366, 373, 373, 398, 398, 405, 405, 426, 426, 463, 463, 485, 485, 506, 506, 610, 610, 612, 612, 646, 646, 668, 668, 747, 747]}, "dispersion_cm-1": {"(ζ, 0, 0)": {"ζ = 0": [0, 0, 0, 111, 123, 134, 141, 146, 165, 166, 180, 186, 188, 189, 211, 218, 227, 229, 232, 240, 241, 244, 249, 269, 280, 280, 294, 300, 302, 310, 323, 324, 342, 343, 345, 350, 358, 367, 392, 400, 426, 428, 430, 441, 458, 470, 482, 488, 498, 521, 541, 552, 614, 633, 636, 656, 687, 708, 717, 759], "ζ = 1/4*": [51, 58, 100, 111, 129, 132, 145, 149, 156, 164, 171, 181, 185, 190, 197, 202, 216, 224, 231, 236, 247, 252, 255, 270, 280, 281, 291, 297, 303, 313, 324, 324, 344, 346, 347, 357, 362, 370, 391, 398, 414, 421, 428, 433, 466, 475, 484, 493, 499, 524, 548, 569, 600, 615, 628, 673, 688, 711, 721, 760], "ζ = 1/2": [90, 93, 96, 124, 126, 132, 143, 153, 157, 159, 168, 174, 191, 192, 199, 200, 211, 218, 229, 230, 246, 247, 255, 273, 274, 282, 283, 285, 300, 317, 327, 328, 352, 357, 357, 362, 366, 369, 385, 402, 405, 412, 417, 431, 476, 479, 486, 496, 500, 527, 558, 585, 591, 603, 614, 680, 691, 714, 724, 761]}, "(0, ζ, 0)": {"ζ = 0": [0, 0, 0, 106, 114, 134, 145, 148, 165, 166, 180, 186, 188, 200, 211, 211, 227, 229, 232, 240, 241, 247, 249, 262, 269, 294, 294, 302, 304, 317, 323, 324, 332, 342, 344, 350, 367, 374, 375, 410, 426, 430, 435, 440, 454, 458, 470, 488, 502, 541, 549, 552, 614, 625, 643, 652, 656, 708, 731, 759], "ζ = 1/4*": [43, 49, 83, 105, 106, 126, 130, 147, 168, 170, 178, 186, 198, 200, 213, 214, 217, 226, 228, 236, 237, 251, 258, 259, 277, 287, 288, 294, 301, 307, 327, 330, 333, 341, 347, 350, 373, 377, 382, 404, 423, 429, 436, 445, 453, 455, 468, 478, 513, 541, 544, 554, 616, 624, 644, 650, 665, 694, 745, 760], "ζ = 1/2": [80, 80, 94, 94, 110, 110, 154, 154, 156, 156, 177, 177, 194, 194, 211, 211, 227, 227, 228, 228, 254, 254, 260, 260, 278, 278, 286, 286, 293, 293, 334, 334, 340, 340, 345, 345, 383, 383, 394, 394, 421, 421, 446, 446, 451, 451, 469, 469, 529, 529, 551, 551, 620, 620, 647, 647, 679, 679, 758, 758]}, "(0, 0, ζ)": {"ζ = 0": [0, 0, 0, 111, 116, 134, 141, 148, 165, 166, 180, 186, 188, 189, 211, 212, 229, 230, 232, 240, 240, 244, 249, 262, 269, 280, 294, 294, 302, 310, 324, 324, 334, 342, 350, 358, 367, 372, 400, 410, 426, 430, 434, 446, 458, 458, 470, 482, 488, 510, 541, 552, 614, 633, 648, 656, 687, 708, 723, 759], "ζ = 1/4*": [48, 65, 102, 110, 119, 128, 146, 146, 158, 168, 169, 176, 184, 186, 203, 207, 216, 226, 229, 235, 235, 246, 251, 260, 265, 286, 298, 301, 302, 313, 330, 331, 334, 349, 354, 360, 363, 377, 387, 398, 414, 434, 442, 449, 454, 462, 479, 484, 494, 506, 545, 561, 598, 628, 643, 666, 688, 714, 724, 760], "ζ = 1/2": [78, 96, 105, 124, 127, 135, 140, 151, 151, 154, 160, 178, 186, 187, 201, 203, 204, 218, 228, 233, 234, 241, 249, 254, 273, 285, 289, 299, 320, 322, 329, 334, 340, 348, 356, 362, 370, 378, 380, 394, 394, 433, 437, 455, 462, 462, 487, 489, 498, 499, 553, 573, 586, 621, 636, 672, 689, 721, 724, 761]}}, "density_of_states": {"bin_width_cm-1": 40, "percent_of_modes": [0, 1, 6, 8, 10, 10, 8, 7, 9, 8, 6, 5, 5, 2, 3, 4, 3, 3, 3, 0]}, "mean_frequency_cm-1": 346, "mean_frequency_by_element_cm-1": {"Ca": 215, "Mn": 262, "Sb": 248, "O": 420}, "debye_temperature_of_the_mean_frequency_K": 664, "widest_gap_cm-1": 0, "zero_point_energy_meV_per_atom": 64.4, "vibrational_free_energy_meV_per_atom": {"50 K": 64, "100 K": 63, "200 K": 55, "298 K": 39, "600 K": -46, "1000 K": -215}, "vibrational_entropy_J_per_K_mol_atoms": {"50 K": 0.8, "100 K": 4.0, "200 K": 11.9, "298 K": 19.0, "600 K": 34.1, "1000 K": 46.3}, "isochoric_heat_capacity_J_per_K_mol_atoms": {"50 K": 2.2, "100 K": 7.6, "200 K": 15.5, "298 K": 19.4, "600 K": 23.3, "1000 K": 24.3}, "isochoric_specific_heat_at_298_K_J_per_g_K": 0.551, "mean_on_site_force_constant_N_per_m": {"Ca": 129, "Mn": 266, "Sb": 607, "O": 195}, "rms_displacement_along_one_axis_at_298_K_Å": {"Ca": 0.083, "Mn": 0.064, "Sb": 0.053, "O": 0.082}, "rms_displacement_along_one_axis_at_0_K_Å": {"Ca": 0.048, "Mn": 0.038, "Sb": 0.028, "O": 0.057}, "rms_displacement_by_axis_at_298_K_Å": {"Ca": {"a": 0.088, "b": 0.083, "c": 0.08}, "Mn": {"a": 0.071, "b": 0.058, "c": 0.065}, "Sb": {"a": 0.056, "b": 0.05, "c": 0.053}, "O": {"a": 0.084, "b": 0.081, "c": 0.082}}}, "ground_state": {"method": "r²SCAN+U", "program": "dft", "energy_above_hull_meV_per_atom": 14, "magnetic_order": "antiferromagnetic"}, "notes_on_the_results": {"notes": ["The optical frequencies at Γ are without the shift of the longitudinal modes, which takes none above the highest.", "The zone's boundary is listed only where a wave doubles the cell. The softest mode there has 49% of its kinetic energy on Sb, 30% on O and 21% on Ca, and moves the atoms mostly along a.", "The spectrum has no gap wider than 6 cm⁻¹.", "The forces are those of its calculated antiferromagnetic order at 0 K.", "The remaining notes are on the crystal's structure and ground state.", "Another structure of this formula, one from the Materials Project in space group P-1, lies 13 meV per atom below the crystal."]}, "run_times": {"this_property": ["r²SCAN+U single point, 155 runs (spin-polarised): from 43 s (40 atoms, 128 k-points) to 11 min (80 atoms, 64 k-points) on 16 vCPUs, summing to 8.0 h.", "PBEsol+U single point, 4 runs (40 atoms, spin-polarised): from 12 s (24 k-points) to 33 s (90 k-points) on 16 vCPUs, summing to 96 s.", "PBEsol+U search for the lowest filling of the orbitals (40 atoms, 6 k-points, spin-polarised, light settings): 22 s on 4 vCPUs (AMD EPYC).", "PBEsol+U relaxation (40 atoms, 40 k-points, spin-polarised, 6 steps): 27 s on 16 vCPUs (AMD EPYC).", "PBEsol+U single point with band energies, 2 runs (40 atoms, 90 k-points, spin-polarised): 32 s (bands at 15 k-points) and 82 s (bands at 88 k-points) on 16 vCPUs (AMD EPYC).", "PBEsol+U DFPT permittivity and Born charges with their ground state (40 atoms, 48 k-points, 192-point k-mesh for the field's response in a reduced basis, spin-polarised): 13 min on 32 vCPUs (AMD EPYC).", "phonopy, phonon spectrum and thermal properties from given force constants (20 atoms): 6 s on 4 vCPUs (AMD EPYC).", "phonopy, phonon density of states from given force constants (20 atoms): 4 s on 4 vCPUs (AMD EPYC).", "phonopy, phonon dispersion from given force constants (20 atoms): 2 s on 4 vCPUs (Intel Xeon).", "Together these used 136 vCPU-hours."]}}